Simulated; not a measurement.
{"formula": "C12H16INO2S", "space_group": "P2_1", "property": "Bader charges", "method": {"name": "r²SCAN+rVV10, with Bader's analysis of the density", "program": "our DFT code", "known_error": "In our tests on over 100 crystals, our DFT code's and VASP's mean charges of an element differed by 0.01 e in the median, and by about 0.3 e at most, in perchlorates, where our DFT code's match a calculation with all the electrons."}, "notes": ["Sites are numbered by element in the order of the structure's list, and are given only where an element's atoms differ by 0.05 e or more.", "A Bader charge is not an oxidation state: in a salt it's usually smaller, and in an alloy it also counts how the atoms share the space.", "Our own script averages the atoms' charges, and gives any maximum of the density on a bond between two like atoms of a non-metal or metalloid to those atoms.", "The values leave out spin–orbit coupling.", "The remaining notes are on the crystal's structure and ground state.", "In a crystal of molecules, the gap in r²SCAN+rVV10 was typically 35 to 45% narrower than by G₀W₀ in our tests.", "With spin–orbit coupling a gap in r²SCAN+rVV10 is usually too narrow, so it needn't be nearer the real one than the gap without."], "structure": {"cell": {"a": 7.316, "b": 7.487, "c": 11.908, "beta": 93.16}, "sites": [["C", "2a", -0.0106, 0, 0.4781], ["C", "2a", 0.0883, 0.8434, 0.2785], ["C", "2a", 0.0935, 0.389, 0.7071], ["C", "2a", 0.1442, 0.4639, 0.606], ["C", "2a", 0.1729, 0.958, 0.4644], ["C", "2a", 0.1657, 0.6242, 0.9531], ["C", "2a", 0.2193, 0.8756, 0.3649], ["C", "2a", 0.2451, 0.8086, 0.9764], ["C", "2a", 0.3159, 0.8614, 0.8628], ["C", "2a", 0.318, 1.0044, 0.5529], ["C", "2a", 0.3991, 0.6891, 0.8188], ["C", "2a", 0.3971, 0.1696, 0.1525], ["H", "2a", 0.0491, 0.5625, 0.4445], ["H", "2a", 0.0309, 0.6341, 0.9083], ["H", "2a", 0.1256, 0.7807, 0.201], ["H", "2a", 0.1427, 0.9016, 1.0045], ["H", "2a", 0.1547, 0.542, 0.0279], ["H", "2a", 0.2005, 0.9031, 0.8069], ["H", "2a", 0.2869, 0.4914, 0.5925], ["H", "2a", 0.2642, 1.0149, 0.6362], ["H", "2a", 0.3601, 0.838, 0.3532], ["H", "2a", 0.3571, 0.8, 0.0409], ["H", "2a", 0.378, 0.1347, 0.5347], ["H", "2a", 0.3477, 0.038, 0.1739], ["H", "2a", 0.3721, 0.6757, 0.728], ["H", "2a", 0.3587, 0.2023, 0.0652], ["H", "2a", 0.4147, 0.9704, 0.8674], ["H", "2a", 0.4293, 0.9071, 0.5563], ["O", "2a", 0.1741, 0.246, 0.9015], ["O", "2a", 0.4251, 0.2981, 0.7709], ["N", "2a", 0.302, 0.5465, 0.8797], ["S", "2a", 0.258, 0.3548, 0.8189], ["I", "2a", 0.2426, 0.3512, 0.2529]], "relaxed_in": "r²SCAN+rVV10", "starting_structure": "a measured one from the Crystallography Open Database"}, "values": {"mean_charges_e": {"C": 0.01, "H": 0.05, "O": -1.39, "N": -1.35, "S": 3.18, "I": -0.01}, "charges_of_unlike_sites_e": {"C1": -0.02, "C2": -0.03, "C3": -0.22, "C4": -0.03, "C5": 0.0, "C6": 0.31, "C7": -0.04, "C8": 0.02, "C9": 0.02, "C10": -0.01, "C11": 0.34, "C12": -0.19, "H1": 0.05, "H2": 0.02, "H3": 0.09, "H4": 0.04, "H5": 0.06, "H6": 0.02, "H7": 0.06, "H8": 0.03, "H9": 0.09, "H10": 0.02, "H11": 0.03, "H12": 0.09, "H13": 0.03, "H14": 0.11, "H15": 0.05, "H16": 0.02}, "mean_basin_volumes_Å3": {"C": 9.8, "H": 6.6, "O": 17.5, "N": 11.7, "S": 5.6, "I": 47.4}}, "ground_state": {"method": "r²SCAN+rVV10", "program": "our DFT code", "energy_above_hull_meV_per_atom": 197, "magnetic_order": "none"}, "notes_on_the_results": {"notes": ["The remaining notes are on the crystal's structure and ground state.", "Its volume ends 8% smaller than in the measured structure from which it began. The calculation leaves out thermal and zero-point expansion."]}, "run_times": {"this_property": ["Our DFT code, r²SCAN+rVV10 single point with Bader charges (66 atoms, 60 k-points): 56 s on 16 vCPUs (Intel Xeon)."]}}